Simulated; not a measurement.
{"formula": "RbCeCdTe3", "space_group": "Cmcm", "property": "refractive index and optical absorption", "method": {"name": "r²SCAN+rVV10 by independent particles, moved to HSE06's gap, without excitons, local fields, phonons or spin–orbit coupling", "program": "dft", "known_error": "We have no test on magnets, and in our tests on 54 other crystals with direct gaps over 1.2 eV, it missed the refractive index measured below the gap by 3% on average."}, "notes": ["Spin–orbit coupling, which is left out, splits a partly filled f shell, and may change the gap and this spectrum markedly.", "The onsets share the error of HSE06's gap. We have no test on such magnets, and in our tests on 44 magnetic insulators of 3d metals HSE06 missed the measured gap by 0.7 eV on average.", "The remaining notes are on the crystal's structure and ground state.", "r²SCAN leaves the 4f electron of trivalent Ce at the Fermi level, which can make an insulator a metal. A partly filled 4f shell has several states in r²SCAN, and a calculation can end in one that is up to 0.1 eV per atom above the lowest.", "r²SCAN+rVV10 can choose the wrong magnetic order, or give one to a crystal that really has none."], "caution": "Some of these results are doubtful; see the notes after them.", "values": {"refractive_index_at_long_wavelengths": 2.36, "electronic_permittivity": 5.55, "refractive_index_at_589_nm": 2.5, "refractive_index_at_589_nm_by_polarisation": {"along a": 2.54, "along b": 2.41, "along c": 2.54}, "birefringence_at_long_wavelengths": 0.098, "birefringence_at_589_nm": 0.127, "abbe_number": null, "onset_of_direct_absorption_at_1_per_μm_eV": 3.26, "onset_above_band_gap_eV": 0.84, "onset_of_direct_absorption_at_10_per_μm_eV": 3.74, "direct_absorption_at_589_nm_per_μm": 0, "efficiency_of_an_ideal_solar_cell_0.5_μm_thick_by_direct_absorption_percent": 3.1}, "structure": {"cell": {"a": 4.613, "b": 15.912, "c": 12.066}, "sites": [["Rb", "4c", 0, 0.2496, 0.25], ["Ce", "4a", 0, 0, 0], ["Cd", "4c", 0, 0.5372, 0.25], ["Te", "4c", 0, 0.9281, 0.25], ["Te", "8f", 0, 0.3663, 0.5558]], "relaxed_in": "r²SCAN+rVV10", "starting_structure": "a calculated one from the Open Quantum Materials Database"}, "ground_state": {"method": "r²SCAN+rVV10", "program": "dft", "energy_above_hull_meV_per_atom": 0, "magnetic_order": "antiferromagnetic"}, "notes_on_the_results": {"notes": ["Every transition is moved up by 1.37 eV, which makes the least direct gap 2.44 eV, as in HSE06. That is also its band gap, to within 0.02 eV.", "The transition across r²SCAN+rVV10's least direct gap is forbidden or nearly so: its Kane energy 2|p|²/m is under 0.01 eV. The first transition at that point whose mean Kane energy is 1 eV or more lies 2.16 eV higher.", "Direct absorption that is under 1 per μm, but can still matter in a thick piece, begins at the least direct gap of 2.44 eV.", "Some polarisation reaches 1 per μm at 3.15 eV, and at 3.37 eV all of them do, a spread of 0.22 eV. By axis, it is first reached at 3.26 eV along a, 3.21 eV along b and 3.15 eV along c. In between, the strongest absorption falls back to 1.1 per μm, at 3.26 eV.", "Up to 9 eV, the mean ε₂, smoothed by 0.1 eV, has peaks of 10 at 5.0 eV and 8.6 at 6.7 eV.", "The mean index rises by 0.1104 from 656 to 486 nm, for an Abbe number of 13.6, which doesn't count, since the crystal absorbs at or near those wavelengths.", "Sunlight (AM1.5G) offers 7.2 mA/cm² above the band gap of 2.42 eV, of which a film 500 nm thick on a mirror, with no reflection at its front, absorbs 1.6. With only the radiative loss of a perfect absorber with that gap, a film's efficiency would be 3.1%. That is as uncertain as the absorption near the edge.", "The shift exceeds the gap that it corrects, so the strength of the absorption near the edge is uncertain. Where that absorption is strong, the index is uncertain too, even at long wavelengths. In a magnet one shift for all transitions is crude, and those within an ion's own shell, which colour many such crystals, are missing. If p, d or f levels of Te form a band edge, spin–orbit coupling mixes them, which can brighten a weak or forbidden transition, though not one that parity forbids, and can shrink the spread between polarisations. r²SCAN+rVV10 misplaces the f levels of Ce, so the transitions from or to them are unreliable.", "The remaining notes are on the crystal's structure and ground state.", "Beside the open 4f shell of trivalent Ce, the gap in r²SCAN+rVV10 usually opens at the 4f levels, and one of this size was typically a third of HSE06's in our tests."]}, "run_times": {"this_property": ["HSE06 single point with band energies (24 atoms, 8 k-points, bands at 4 k-points, spin-polarised): 16 min on 32 vCPUs (Intel Xeon).", "r²SCAN+rVV10 single point with independent-particle optics, 2 runs (24 atoms, 48 k-points, spin-polarised): 3.8 min (1 k-point for the optics, 89 empty bands) and 86 min (197 empty bands, k·p interpolation between the k-points) on 16 vCPUs (Intel Xeon).", "Together these used 33 vCPU-hours."]}}